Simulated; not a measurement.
{"material": "amorphous Nb₀.₈Ti₀.₂O₂.₄ on Si", "family": "amorphous insulators on silicon, germanium and other cubic channels", "design": {"channel": "Si", "host": "Nb", "guest": "Ti", "share": 0.2, "nitrogen": 0}, "what": "one periodic stack of amorphous Nb₀.₈Ti₀.₂O₂.₄ and Si(001), with two interfaces", "formula": "Nb28Ti7O100Si88", "method": "A stack is periodic, with two abrupt interfaces on Si(001), and has no native oxide, interlayer, hydrogen or fixed charge. The insulator has just enough extra anions to take the electrons of the faces' cut bonds. The insulator was melted and quenched between the faces by the learned potential PET-MAD, with every mass set to 25 u, under restraints that keep the channel whole, its back bonds free of anions, the anions apart and the film unpolarised. Then r²SCAN relaxed it for up to about eight steps at one k-point, with the channel's inner planes held, and lined up the two sides by the potentials at their atoms. The insulator's edges are medians over 6 cells of the glass alone, which PET-MAD quenched and r²SCAN relaxed. They are from PBE0 with 1/ε∞ of exact exchange, in one snapshot of PET-MAD's zero-point and 300 K vibrations. The channel's edges are HSE06's at r²SCAN's lattice, with the valence edge raised as spin–orbit coupling raises r²SCAN's. The code is our DFT code, but for the channel's lattice and spin–orbit shift and the glass's ε∞, which are VASP's.", "check_against_measurements": {"summary": "This method failed its check, against internal photoemission from one group on 12 channels and photoemission from seven groups on silicon. Between channels, a change in the insulator's conduction edge over the channel's valence edge was 0.68 eV off (root mean square), where 0.5 was allowed and predicting no change gives 0.70. A change of insulator was 0.69 eV off for electrons, against 0.64, and 0.87 for holes, against 0.92. Without silica, both were about twice as far off as predicting no change. Against internal photoemission, the conduction edges of insulators other than silica lay 0.5 eV too low on silicon, on average, and 0.5 eV too high on germanium. Barriers for holes were 0.7 eV too high on average, and Al₂O₃'s and HfO₂'s on silicon 0.9 to 2.3 eV too high. Nine of the alloy channels weren't compared, SiGe among them. The channel's gap, which the barrier for electrons subtracts, is unchecked, as are the density, the permittivity and the bonds.", "properties": {}}, "caveats": ["The potential feels no long-range field, and it sets where the ions near the interface end up, and so the interface's dipole. Melting eight pairs again in r²SCAN moved their mean barriers by up to 0.7 eV, and the standard errors leave that out.", "A stack has a gap if r²SCAN gives it over 0.3 eV at its one k-point. The others are averaged in, and the mean is unsound if they are the majority.", "By our own rule, a cell is partly crystallised if its cations' strongest Bragg peak is over half a perfect crystal's. Glassy ones have 0.15 to 0.4 of it, and some lie between.", "The hybrid's gaps of these glasses can miss those of real films by about 2 eV either way. Silica's is 9.9 eV against a measured 8.9 (Afanas'ev and Stesmans, 2000)."], "this_stack": {"electron_barrier_ev": 0.219, "hole_barrier_ev": 3.959, "r2scan_gap_at_one_k_point_ev": 0.315}, "mean_of_all_stacks": {"electron_barrier_ev": null, "hole_barrier_ev": null, "percent_with_a_gap": 40.0}, "partly_crystallised": false, "strongest_bragg_peak_of_the_cations": 0.233, "mean_atom_of_the_channel_faces": {"bonds_to_insulator_anions": 2.0, "bonds_to_insulator_cations": 0.0, "bonds_along_the_face": 0.0, "share_with_under_four_bonds": 0.0}, "largest_force_left_ev_angstrom": 0.17, "quench_ps": 13.8, "structure_from_learned_potential": {"lattice_angstrom": [[10.88, 0.0, 0.0], [0.0, 10.88, 0.0], [0.0, 0.0, 36.239]], "sites_fractional": [["Si", 0.9694, 0.9757, 0.3738], ["Si", 0.2668, 0.2714, 0.3776], ["Si", 0.0211, 0.5146, 0.378], ["Si", 0.226, 0.7221, 0.3755], ["Si", 0.5265, 0.0236, 0.3758], ["Si", 0.7321, 0.2251, 0.3717], ["Si", 0.4763, 0.475, 0.3774], ["Si", 0.7681, 0.7662, 0.3775], ["Si", 0.1242, 0.3733, 0.339], ["Si", 0.3735, 0.1251, 0.3403], ["Si", 0.1219, 0.871, 0.3392], ["Si", 0.3732, 0.6194, 0.3389], ["Si", 0.6202, 0.3728, 0.3384], ["Si", 0.8709, 0.1174, 0.3349], ["Si", 0.6247, 0.8718, 0.3392], ["Si", 0.8743, 0.6206, 0.3405], ["Si", 0.9995, 0.2487, 0.3008], ["Si", 0.2488, 0.9986, 0.3021], ["Si", 0.9973, 0.7466, 0.301], ["Si", 0.2481, 0.4977, 0.3003], ["Si", 0.4966, 0.2481, 0.3005], ["Si", 0.7451, 0.9941, 0.299], ["Si", 0.4977, 0.7479, 0.3017], ["Si", 0.7483, 0.4989, 0.3017], ["Si", 0.125, 0.125, 0.2627], ["Si", 0.375, 0.375, 0.2627], ["Si", 0.125, 0.625, 0.2627], ["Si", 0.375, 0.875, 0.2627], ["Si", 0.625, 0.125, 0.2627], ["Si", 0.875, 0.375, 0.2627], ["Si", 0.625, 0.625, 0.2627], ["Si", 0.875, 0.875, 0.2627], ["Si", 0.0, 0.0, 0.2252], ["Si", 0.25, 0.25, 0.2252], ["Si", 0.0, 0.5, 0.2252], ["Si", 0.25, 0.75, 0.2252], ["Si", 0.5, 0.0, 0.2252], ["Si", 0.75, 0.25, 0.2252], ["Si", 0.5, 0.5, 0.2252], ["Si", 0.75, 0.75, 0.2252], ["Si", 0.125, 0.375, 0.1876], ["Si", 0.375, 0.125, 0.1876], ["Si", 0.125, 0.875, 0.1876], ["Si", 0.375, 0.625, 0.1876], ["Si", 0.625, 0.375, 0.1876], ["Si", 0.875, 0.125, 0.1876], ["Si", 0.625, 0.875, 0.1876], ["Si", 0.875, 0.625, 0.1876], ["Si", 0.0, 0.25, 0.1501], ["Si", 0.25, 0.0, 0.1501], ["Si", 0.0, 0.75, 0.1501], ["Si", 0.25, 0.5, 0.1501], ["Si", 0.5, 0.25, 0.1501], ["Si", 0.75, 0.0, 0.1501], ["Si", 0.5, 0.75, 0.1501], ["Si", 0.75, 0.5, 0.1501], ["Si", 0.125, 0.125, 0.1126], ["Si", 0.375, 0.375, 0.1126], ["Si", 0.125, 0.625, 0.1126], ["Si", 0.375, 0.875, 0.1126], ["Si", 0.625, 0.125, 0.1126], ["Si", 0.875, 0.375, 0.1126], ["Si", 0.625, 0.625, 0.1126], ["Si", 0.875, 0.875, 0.1126], ["Si", 0.0012, 0.0025, 0.0744], ["Si", 0.2471, 0.2503, 0.0745], ["Si", 0.9998, 0.505, 0.0748], ["Si", 0.2499, 0.7487, 0.0745], ["Si", 0.4969, 0.0079, 0.0742], ["Si", 0.7476, 0.2503, 0.0752], ["Si", 0.4991, 0.504, 0.0744], ["Si", 0.7455, 0.7537, 0.0754], ["Si", 0.1291, 0.3829, 0.0374], ["Si", 0.3687, 0.1286, 0.0347], ["Si", 0.1256, 0.8743, 0.0373], ["Si", 0.3774, 0.6303, 0.0353], ["Si", 0.6236, 0.3757, 0.0379], ["Si", 0.8773, 0.1329, 0.0374], ["Si", 0.6278, 0.8862, 0.0378], ["Si", 0.8716, 0.632, 0.0383], ["Si", 0.9777, 0.2853, 0.0017], ["Si", 0.2665, 0.9759, 0.9981], ["Si", 0.9788, 0.7723, 0.0003], ["Si", 0.2717, 0.485, 0.9977], ["Si", 0.4778, 0.2771, 0.9996], ["Si", 0.7752, 0.9892, 0.0], ["Si", 0.4859, 0.7827, 0.0005], ["Si", 0.7667, 0.4862, 0.002], ["O", 0.2564, 0.8814, 0.7496], ["O", 0.7151, 0.7139, 0.4163], ["O", 0.8526, 0.2, 0.6508], ["O", 0.6673, 0.7247, 0.8739], ["Nb", 0.9138, 0.6979, 0.7849], ["Nb", 0.1771, 0.9557, 0.7999], ["Nb", 0.5975, 0.7469, 0.8242], ["O", 0.4127, 0.2231, 0.835], ["O", 0.3702, 0.9013, 0.4991], ["O", 0.0489, 0.1276, 0.4869], ["Nb", 0.6647, 0.4905, 0.7608], ["O", 0.2807, 0.9275, 0.6684], ["Nb", 0.796, 0.1889, 0.6026], ["Nb", 0.4486, 0.8899, 0.5451], ["Nb", 0.8954, 0.0175, 0.7611], ["O", 0.1415, 0.1015, 0.8241], ["O", 0.464, 0.7579, 0.7078], ["Ti", 0.62, 0.6232, 0.4477], ["O", 0.8452, 0.899, 0.868], ["O", 0.7679, 0.3562, 0.7485], ["Nb", 0.2717, 0.8169, 0.6271], ["O", 0.6591, 0.543, 0.5827], ["O", 0.4842, 0.7246, 0.5639], ["Nb", 0.4689, 0.0634, 0.8361], ["Nb", 0.0725, 0.2652, 0.7315], ["O", 0.3719, 0.3728, 0.3886], ["O", 0.2023, 0.0126, 0.9597], ["O", 0.0161, 0.0432, 0.4109], ["O", 0.9977, 0.7161, 0.8931], ["O", 0.5654, 0.5278, 0.7226], ["O", 0.6183, 0.6312, 0.6531], ["O", 0.3572, 0.6725, 0.6441], ["O", 0.2944, 0.6586, 0.7951], ["Nb", 0.1679, 0.9833, 0.7056], ["O", 0.8924, 0.0536, 0.8119], ["O", 0.4949, 0.7425, 0.454], ["O", 0.978, 0.4588, 0.4174], ["O", 0.925, 0.6148, 0.8311], ["O", 0.9924, 0.0151, 0.9227], ["O", 0.4792, 0.4467, 0.6487], ["O", 0.8703, 0.8718, 0.3873], ["Nb", 0.8417, 0.956, 0.9191], ["O", 0.7015, 0.4026, 0.8499], ["O", 0.6402, 0.6117, 0.501], ["Ti", 0.5343, 0.351, 0.8387], ["Nb", 0.6571, 0.6607, 0.9277], ["O", 0.0031, 0.465, 0.9096], ["Nb", 0.8024, 0.2812, 0.6978], ["O", 0.7344, 0.0373, 0.9585], ["O", 0.7785, 0.7741, 0.8142], ["O", 0.123, 0.7752, 0.6205], ["O", 0.9649, 0.361, 0.7043], ["O", 0.9492, 0.3602, 0.493], ["Nb", 0.8575, 0.3761, 0.4484], ["O", 0.7228, 0.041, 0.7633], ["O", 0.4756, 0.0956, 0.7741], ["O", 0.5597, 0.7493, 0.963], ["O", 0.2851, 0.7716, 0.4141], ["O", 0.7412, 0.4112, 0.6671], ["O", 0.645, 0.1613, 0.8242], ["Ti", 0.1305, 0.1002, 0.4422], ["Nb", 0.9045, 0.1886, 0.5081], ["O", 0.3891, 0.3936, 0.99], ["O", 0.647, 0.2022, 0.7126], ["O", 0.1641, 0.1577, 0.6995], ["O", 0.0306, 0.2319, 0.9633], ["O", 0.5461, 0.2143, 0.964], ["O", 0.8948, 0.2335, 0.5619], ["O", 0.0599, 0.6057, 0.7654], ["O", 0.0317, 0.9269, 0.6899], ["O", 0.3233, 0.8988, 0.5825], ["O", 0.2832, 0.2365, 0.9446], ["O", 0.5514, 0.0141, 0.56], ["Nb", 0.6121, 0.1795, 0.7646], ["O", 0.5361, 0.3083, 0.8917], ["O", 0.5087, 0.5857, 0.9112], ["Nb", 0.1514, 0.1607, 0.9321], ["O", 0.5291, 0.5299, 0.4158], ["O", 0.6107, 0.8466, 0.5194], ["O", 0.029, 0.2598, 0.7817], ["O", 0.6129, 0.587, 0.8028], ["O", 0.2342, 0.6134, 0.8921], ["Nb", 0.6315, 0.4571, 0.6283], ["O", 0.2401, 0.9853, 0.4467], ["Ti", 0.7533, 0.0266, 0.8399], ["O", 0.8052, 0.6037, 0.7577], ["Ti", 0.7165, 0.9447, 0.5492], ["O", 0.9028, 0.8488, 0.7543], ["O", 0.9035, 0.1458, 0.7238], ["O", 0.0716, 0.837, 0.8109], ["O", 0.0874, 0.0326, 0.7575], ["O", 0.7682, 0.7865, 0.5637], ["O", 0.4272, 0.4708, 0.8444], ["Nb", 0.831, 0.4048, 0.8835], ["O", 0.1966, 0.3809, 0.7409], ["O", 0.1234, 0.6205, 0.3876], ["O", 0.7413, 0.4898, 0.4523], ["O", 0.2024, 0.5304, 0.9614], ["O", 0.5636, 0.3486, 0.7842], ["O", 0.3373, 0.9556, 0.8254], ["Nb", 0.0899, 0.6011, 0.9222], ["O", 0.8733, 0.387, 0.9908], ["Nb", 0.0945, 0.2731, 0.8329], ["Ti", 0.8526, 0.7166, 0.867], ["O", 0.7966, 0.5707, 0.8978], ["O", 0.1415, 0.2264, 0.8825], ["O", 0.7843, 0.7903, 0.93], ["O", 0.6088, 0.9357, 0.8316], ["O", 0.7566, 0.03, 0.5954], ["O", 0.7071, 0.5468, 0.9654], ["O", 0.8854, 0.8887, 0.989], ["O", 0.6619, 0.2973, 0.6041], ["O", 0.8209, 0.0341, 0.5218], ["O", 0.8103, 0.2864, 0.4041], ["Nb", 0.6432, 0.6778, 0.5476], ["O", 0.7619, 0.3003, 0.9174], ["O", 0.4769, 0.9694, 0.4155], ["O", 0.5052, 0.0709, 0.888], ["O", 0.5055, 0.7951, 0.7799], ["O", 0.9404, 0.3182, 0.8501], ["O", 0.7472, 0.0846, 0.8893], ["Nb", 0.382, 0.8686, 0.4464], ["O", 0.4476, 0.7309, 0.8516], ["O", 0.3767, 0.8782, 0.9893], ["O", 0.6303, 0.1255, 0.3871], ["O", 0.2051, 0.2236, 0.4157], ["O", 0.3153, 0.5902, 0.7311], ["O", 0.7893, 0.2179, 0.472], ["Nb", 0.3708, 0.7466, 0.7527], ["Nb", 0.6098, 0.1881, 0.9161], ["Nb", 0.2053, 0.5266, 0.773], ["O", 0.1816, 0.4158, 0.8158], ["Ti", 0.391, 0.5988, 0.8754], ["Nb", 0.4764, 0.6135, 0.6781], ["O", 0.0297, 0.7007, 0.9649]]}, "structure_after_r2scan": {"lattice_angstrom": [[10.88, 0.0, 0.0], [0.0, 10.88, 0.0], [0.0, 0.0, 36.239]], "sites_fractional": [["Si", 0.9709, 0.975, 0.3727], ["Si", 0.2677, 0.2732, 0.3773], ["Si", 0.0214, 0.5173, 0.3771], ["Si", 0.226, 0.7225, 0.3745], ["Si", 0.5273, 0.024, 0.3753], ["Si", 0.7311, 0.2247, 0.3707], ["Si", 0.4758, 0.4759, 0.3764], ["Si", 0.7694, 0.7681, 0.3764], ["Si", 0.1239, 0.3737, 0.3392], ["Si", 0.3732, 0.1252, 0.3406], ["Si", 0.123, 0.8716, 0.3387], ["Si", 0.3733, 0.6203, 0.3385], ["Si", 0.6203, 0.3735, 0.3382], ["Si", 0.8717, 0.1181, 0.3348], ["Si", 0.6243, 0.8724, 0.3391], ["Si", 0.8739, 0.6212, 0.3401], ["Si", 0.0, 0.2491, 0.3006], ["Si", 0.2496, 0.9993, 0.3017], ["Si", 0.9976, 0.7468, 0.3007], ["Si", 0.2479, 0.4976, 0.3001], ["Si", 0.4965, 0.2482, 0.3004], ["Si", 0.7457, 0.9945, 0.2989], ["Si", 0.4982, 0.7483, 0.3012], ["Si", 0.7484, 0.4989, 0.3013], ["Si", 0.125, 0.125, 0.2627], ["Si", 0.375, 0.375, 0.2627], ["Si", 0.125, 0.625, 0.2627], ["Si", 0.375, 0.875, 0.2627], ["Si", 0.625, 0.125, 0.2627], ["Si", 0.875, 0.375, 0.2627], ["Si", 0.625, 0.625, 0.2627], ["Si", 0.875, 0.875, 0.2627], ["Si", 0.0, 0.0, 0.2252], ["Si", 0.25, 0.25, 0.2252], ["Si", 0.0, 0.5, 0.2252], ["Si", 0.25, 0.75, 0.2252], ["Si", 0.5, 0.0, 0.2252], ["Si", 0.75, 0.25, 0.2252], ["Si", 0.5, 0.5, 0.2252], ["Si", 0.75, 0.75, 0.2252], ["Si", 0.125, 0.375, 0.1876], ["Si", 0.375, 0.125, 0.1876], ["Si", 0.125, 0.875, 0.1876], ["Si", 0.375, 0.625, 0.1876], ["Si", 0.625, 0.375, 0.1876], ["Si", 0.875, 0.125, 0.1876], ["Si", 0.625, 0.875, 0.1876], ["Si", 0.875, 0.625, 0.1876], ["Si", 0.0, 0.25, 0.1501], ["Si", 0.25, 0.0, 0.1501], ["Si", 0.0, 0.75, 0.1501], ["Si", 0.25, 0.5, 0.1501], ["Si", 0.5, 0.25, 0.1501], ["Si", 0.75, 0.0, 0.1501], ["Si", 0.5, 0.75, 0.1501], ["Si", 0.75, 0.5, 0.1501], ["Si", 0.125, 0.125, 0.1126], ["Si", 0.375, 0.375, 0.1126], ["Si", 0.125, 0.625, 0.1126], ["Si", 0.375, 0.875, 0.1126], ["Si", 0.625, 0.125, 0.1126], ["Si", 0.875, 0.375, 0.1126], ["Si", 0.625, 0.625, 0.1126], ["Si", 0.875, 0.875, 0.1126], ["Si", 0.0026, 0.0003, 0.0742], ["Si", 0.2494, 0.2474, 0.0745], ["Si", 0.0022, 0.5034, 0.0745], ["Si", 0.2505, 0.7485, 0.0742], ["Si", 0.4994, 0.0054, 0.074], ["Si", 0.7501, 0.2474, 0.0756], ["Si", 0.5011, 0.5017, 0.0745], ["Si", 0.7476, 0.752, 0.0753], ["Si", 0.1315, 0.3787, 0.0373], ["Si", 0.3722, 0.1263, 0.0343], ["Si", 0.1261, 0.8735, 0.0361], ["Si", 0.3803, 0.6294, 0.0355], ["Si", 0.6267, 0.3716, 0.0383], ["Si", 0.879, 0.13, 0.0371], ["Si", 0.6301, 0.8827, 0.037], ["Si", 0.8742, 0.6319, 0.0378], ["Si", 0.9793, 0.2821, 0.0018], ["Si", 0.2712, 0.9734, 0.9981], ["Si", 0.9809, 0.7697, 0.9989], ["Si", 0.2792, 0.4794, 0.9999], ["Si", 0.4832, 0.2732, 0.9996], ["Si", 0.7775, 0.9861, 0.9997], ["Si", 0.4879, 0.7799, 1.0], ["Si", 0.7703, 0.482, 0.0038], ["O", 0.2532, 0.8683, 0.7489], ["O", 0.7166, 0.7153, 0.4156], ["O", 0.8641, 0.2114, 0.6495], ["O", 0.6698, 0.701, 0.8733], ["Nb", 0.9222, 0.6841, 0.7848], ["Nb", 0.1703, 0.9461, 0.8013], ["Nb", 0.5948, 0.7251, 0.8249], ["O", 0.4382, 0.2042, 0.8296], ["O", 0.3648, 0.894, 0.4996], ["O", 0.0443, 0.1253, 0.4863], ["Nb", 0.6687, 0.48, 0.7598], ["O", 0.2322, 0.8887, 0.667], ["Nb", 0.7929, 0.1992, 0.6024], ["Nb", 0.4382, 0.8797, 0.5458], ["Nb", 0.8906, 0.9955, 0.749], ["O", 0.1213, 0.0821, 0.8285], ["O", 0.4554, 0.7524, 0.7042], ["Ti", 0.6214, 0.6258, 0.4465], ["O", 0.8704, 0.8833, 0.8688], ["O", 0.8002, 0.3875, 0.7432], ["Nb", 0.2454, 0.7833, 0.6242], ["O", 0.6622, 0.5524, 0.586], ["O", 0.4809, 0.714, 0.5627], ["Nb", 0.4754, 0.0415, 0.8403], ["Nb", 0.0873, 0.2498, 0.7323], ["O", 0.3728, 0.3741, 0.3888], ["O", 0.2081, 0.0111, 0.9589], ["O", 0.0209, 0.0421, 0.4098], ["O", 0.0058, 0.694, 0.8935], ["O", 0.5596, 0.519, 0.7245], ["O", 0.5953, 0.6267, 0.6567], ["O", 0.3323, 0.644, 0.6443], ["O", 0.313, 0.6309, 0.7899], ["Nb", 0.1565, 0.9667, 0.7075], ["O", 0.8769, 0.0237, 0.8011], ["O", 0.4965, 0.7426, 0.4547], ["O", 0.9754, 0.4631, 0.4168], ["O", 0.9076, 0.6078, 0.8319], ["O", 0.9915, 0.0167, 0.921], ["O", 0.4774, 0.4332, 0.652], ["O", 0.8717, 0.8725, 0.387], ["Nb", 0.8459, 0.9472, 0.9202], ["O", 0.7181, 0.3786, 0.8495], ["O", 0.6508, 0.6167, 0.5016], ["Ti", 0.5516, 0.3365, 0.8364], ["Nb", 0.6568, 0.6484, 0.9289], ["O", 0.0082, 0.4467, 0.9126], ["Nb", 0.8229, 0.2953, 0.6962], ["O", 0.7327, 0.0323, 0.9575], ["O", 0.774, 0.792, 0.8141], ["O", 0.101, 0.7357, 0.6134], ["O", 0.9968, 0.3551, 0.703], ["O", 0.9433, 0.3587, 0.4927], ["Nb", 0.8564, 0.377, 0.4467], ["O", 0.722, 0.0075, 0.7452], ["O", 0.4678, 0.0949, 0.7549], ["O", 0.5601, 0.7444, 0.9614], ["O", 0.2875, 0.7735, 0.4129], ["O", 0.7567, 0.4277, 0.666], ["O", 0.643, 0.1027, 0.8138], ["Ti", 0.1316, 0.1015, 0.4418], ["Nb", 0.8997, 0.1888, 0.5067], ["O", 0.3998, 0.3942, 0.9902], ["O", 0.675, 0.219, 0.7127], ["O", 0.1799, 0.135, 0.7007], ["O", 0.0267, 0.2246, 0.9628], ["O", 0.5471, 0.21, 0.9625], ["O", 0.8866, 0.2371, 0.5607], ["O", 0.0633, 0.5838, 0.7675], ["O", 0.9968, 0.9449, 0.6993], ["O", 0.3082, 0.8709, 0.583], ["O", 0.2772, 0.2435, 0.9506], ["O", 0.5327, 0.0075, 0.5625], ["Nb", 0.6144, 0.1493, 0.7604], ["O", 0.5563, 0.2785, 0.8873], ["O", 0.5115, 0.5656, 0.9118], ["Nb", 0.1565, 0.1599, 0.934], ["O", 0.5297, 0.5355, 0.4142], ["O", 0.603, 0.847, 0.5208], ["O", 0.0499, 0.2553, 0.7823], ["O", 0.6215, 0.5667, 0.8049], ["O", 0.2369, 0.588, 0.8919], ["Nb", 0.6333, 0.4717, 0.6315], ["O", 0.2449, 0.9899, 0.4464], ["Ti", 0.765, 0.9626, 0.8344], ["O", 0.7995, 0.6117, 0.7596], ["Ti", 0.705, 0.951, 0.5512], ["O", 0.9225, 0.8244, 0.7538], ["O", 0.915, 0.1561, 0.7255], ["O", 0.0776, 0.8164, 0.8116], ["O", 0.0912, 0.0258, 0.759], ["O", 0.7644, 0.796, 0.5652], ["O", 0.4383, 0.4489, 0.8446], ["Nb", 0.8395, 0.3879, 0.8859], ["O", 0.2189, 0.3633, 0.7406], ["O", 0.1234, 0.6225, 0.3876], ["O", 0.7365, 0.4862, 0.4516], ["O", 0.2084, 0.5204, 0.9628], ["O", 0.5938, 0.3273, 0.7823], ["O", 0.3372, 0.9526, 0.8228], ["Nb", 0.0976, 0.5825, 0.9246], ["O", 0.8767, 0.3854, 0.9902], ["Nb", 0.1066, 0.2609, 0.8352], ["Ti", 0.858, 0.7037, 0.8717], ["O", 0.7989, 0.5498, 0.9], ["O", 0.1692, 0.2214, 0.8825], ["O", 0.79, 0.7743, 0.9267], ["O", 0.5962, 0.906, 0.8381], ["O", 0.7423, 0.0425, 0.5963], ["O", 0.7063, 0.5405, 0.9668], ["O", 0.8862, 0.8862, 0.9841], ["O", 0.6626, 0.3081, 0.6064], ["O", 0.8049, 0.0389, 0.5226], ["O", 0.8099, 0.2878, 0.403], ["Nb", 0.6456, 0.6816, 0.5477], ["O", 0.7705, 0.2758, 0.9175], ["O", 0.4787, 0.9665, 0.4149], ["O", 0.4921, 0.0538, 0.8911], ["O", 0.5108, 0.7786, 0.7785], ["O", 0.9559, 0.3074, 0.852], ["O", 0.7375, 0.05, 0.8872], ["Nb", 0.3824, 0.8677, 0.4458], ["O", 0.4439, 0.7047, 0.8504], ["O", 0.3799, 0.8754, 0.9873], ["O", 0.6303, 0.1261, 0.3871], ["O", 0.2039, 0.2268, 0.4157], ["O", 0.3195, 0.5811, 0.7244], ["O", 0.7897, 0.2135, 0.4695], ["Nb", 0.3774, 0.7397, 0.7492], ["Nb", 0.6192, 0.164, 0.917], ["Nb", 0.2125, 0.5046, 0.7728], ["O", 0.1958, 0.405, 0.8162], ["Ti", 0.3945, 0.5725, 0.8765], ["Nb", 0.4447, 0.5854, 0.6799], ["O", 0.0342, 0.6938, 0.9643]]}, "definitions": "The barrier for holes is the channel's valence edge less the insulator's, and that for electrons is the insulator's conduction edge less the channel's. By our own rule, the glass's valence edge passes over one filled level for every 20 anions, which in oxides usually puts it 0.2 to 0.7 eV under the highest, and with nitrogen can put it further. Its conduction edge passes over up to as many empty levels that are spread over fewer than ten atoms.", "notes_on_the_results": {"why_null": "Most of this design's stacks have no gap, so charge can cross their interfaces and pin the line-up. The mean barriers are left null, as are those of each stack with no gap."}, "run_times": ["r²SCAN and HSE06 on the channel's crystal in our DFT code (8 atoms): 26 s on 16 vCPUs (Intel Xeon).", "melt, quench and vibrations of the glass with PET-MAD, 6 runs (102 atoms): 1,759 to 2,333 s each on 4 vCPUs (AMD EPYC).", "r²SCAN relaxation of the glass in our DFT code, 6 runs (102 atoms): 398 to 823 s each on 16 vCPUs (AMD EPYC).", "levels of the glass in our DFT code, once with HSE06 and twice with dielectric-dependent PBE0, 6 runs (102 atoms): 441 to 710 s each on 16 vCPUs (AMD EPYC).", "melt and quench of the insulator on the channel with PET-MAD, 10 runs (223 atoms): 763 to 1,751 s each on 16 vCPUs (AMD EPYC, Intel Xeon).", "r²SCAN relaxation of the stack in our DFT code, 10 runs (223 atoms): 182 to 575 s each on 16 vCPUs (AMD EPYC, Intel Xeon)."]}